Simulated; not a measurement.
{"formula": "Sc2SbSe", "space_group": "Pmmn", "property": "Mössbauer parameters", "of": {"nucleus": "121Sb"}, "method": {"name": "r²SCAN", "program": "dft", "known_error": "In our tests its isomer shifts missed 16 measured ones by 0.5 mm/s on average, and its quadrupole couplings missed 83 measured ones of various elements, three of them Sb's, by 10% in the median."}, "notes": ["The parameters are for atoms at rest. Velocities are for the γ ray of 37.13 keV. The coupling is eQVzz, for the ground level's tabulated quadrupole moment Q of −543 mb (Stone, IAEA, INDC(NDS)-0833, 2021).", "The isomer shift is against InSb, from the density at the nucleus by a straight line that is fitted to the measured shifts of 16 sites. In our tests that line put InSb itself at +0.47 mm/s, and not at zero. How well it ranks similar crystals hasn't been tested.", "Spin–orbit coupling is left out, which can move the gradients at and beside Sb. In our tests it moved some heavy elements' by next to nothing, and Bi's in Bi₂Se₃ by over half."], "caution": "The crystal's structure or ground state is in some doubt; see the notes after the results.", "values": {"sites": {"Sb": {"isomer_shift_mm_per_s": 1.48, "quadrupole_coupling_mm_per_s": -0.77, "Vzz_1e21_V_per_m2": 1.77, "asymmetry": 0.56, "Vzz_axis": "along b"}}}, "structure": {"origin_choice": 2, "cell": {"a": 4.016, "b": 6.66, "c": 6.992}, "sites": [["Sc", "4e", 0.25, 0.0021, 0.2383], ["Sb", "2a", 0.25, 0.25, 0.5827], ["Se", "2b", 0.25, 0.75, 0.9197]], "relaxed_in": "r²SCAN", "starting_structure": "a calculated one from the Open Quantum Materials Database"}, "ground_state": {"method": "r²SCAN", "program": "dft", "energy_above_hull_meV_per_atom": 33, "magnetic_order": "none"}, "notes_on_the_results": {"notes": ["By Löwdin's projections, Sb's valence shell holds 1.59 s and 4.08 p electrons, of which the p orbital along the axis of Vzz holds 1.37 electrons, and the two across it 1.36 each on average. These counts move charge from anions to cations, so they compare only between sites with like neighbours, and to about 0.03 electron. In our tests an imbalance of under 0.2 electron followed the gradient poorly. In a few test crystals an s electron was worth about −19 mm/s of shift, and a p electron +1.", "The remaining notes are on the crystal's structure and ground state.", "The crystal lies 33 meV per atom above another structure of this formula, one built by analogy with a form of Sc₂SbS, in space group Pnma."]}, "run_times": {"this_property": ["r²SCAN single point with electric field gradients, 2 runs (8 atoms): 10 s (1,008 k-points) and 21 s (2,160 k-points) on 16 vCPUs (AMD EPYC).", "r²SCAN single point (8 atoms, 450 k-points): 41 s on 4 vCPUs (AMD EPYC).", "Together these used 11 vCPU-minutes."]}}